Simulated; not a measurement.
{"formula": "Rb2MnNp2Te6", "space_group": "C2/m", "property": "orbital make-up of the electronic states", "method": {"name": "r²SCAN+rVV10, with Löwdin's projections of the states", "program": "our DFT code", "known_error": "In our tests on 61 crystals, our DFT code and VASP agreed within 0.05 eV on a centre and 1 point on a share nine times in ten, but another choice of orbitals often changes a share by 10 to 60% of itself, and typically moves a centre by 0.1 eV, or by 0.3 for an early metal's d and 0.7 for a metal's p."}, "notes": ["Our DFT code projects the states on free atoms' orbitals, made orthogonal by Löwdin's method, and our own script averages over energy, so counts and shares are approximate.", "A shell's centre is the mean energy of the middle 80% of its filled states, over all its element's atoms, and its marks are the means around their 10% and 90% points. Its count includes its share of the bonds, so a formally empty shell has one too.", "Energies are from the Fermi level, and states are counted down to −12 eV, or −17 for Rb 4p, Np 6d, Te 5s and Te 5p. A shell may have gaps between its marks, so its centre is a mean and needn't be a level. Weight in a distant band can pull a mark far out, and the centre too.", "In reality the 5f states of Np are much changed by spin–orbit coupling and by correlation, which are left out, so their figures are only a rough guide.", "Densities of states are of both spins, and are converged to about 5%, except beside narrow peaks and in dips. Those at the Fermi level are averaged over about 0.1 eV, so beside a steep edge they take in its tail.", "The empty d shell of Rb isn't projected on, though those of Ca, Sr and Ba are. So the other atoms' figures take in part of that weight, and can read up to about a fifth higher than they would beside one of those three.", "The rest of the states lies in shells that aren't named, such as most elements' outer s, or in no orbital, as between the atoms. Most metals' empty p shells aren't projected on, so their neighbours' counts and shares take in part of that weight.", "The d shell of Np is wide enough to take in part of the neighbours' states, so its weight in the filled states and at the Fermi level can be too high.", "These states are calculated without spin–orbit coupling, which would split Rb 4p and Te 5p.", "The remaining notes are on the crystal's structure and ground state.", "A partly filled 5f shell has several states in r²SCAN, and a calculation can end in one that is up to 0.1 eV per atom above the lowest, with another gap and another ranking of the magnetic orders. In our tests, r²SCAN's volumes for metals with moments on uranium, plutonium or americium ran from 6% too small to 15% too large.", "The ground state's moments on neptunium are the spins alone, without the orbital moments that spin–orbit coupling brings. The real moments on neptunium, and their order, may be quite different, and in many such metals they vanish.", "DFT can miss strong correlation in the 5f bands of neptunium, so the real states at the Fermi level may be quite different.", "The ground state's two gaps alone don't show whether spin–orbit coupling has inverted the bands.", "r²SCAN+rVV10 can give a metal moments that are too large, or that the real one lacks, and can choose the wrong order."], "caution": "The crystal's structure or ground state is in some doubt; see the notes after the results.", "values": {"filled_shells": {"Rb 4p": {"electrons_per_atom": 6.0, "centre_eV": -11.56, "lower_mark_eV": -11.7, "upper_mark_eV": -11.1}, "Mn 3d": {"electrons_per_atom": 5.4, "centre_eV": -3.36, "lower_mark_eV": -3.8, "upper_mark_eV": -1.6}, "Np 6d": {"electrons_per_atom": 2.2, "centre_eV": null, "lower_mark_eV": null, "upper_mark_eV": -1.1}, "Np 5f": {"electrons_per_atom": 4.1, "centre_eV": -0.93, "lower_mark_eV": -1.7, "upper_mark_eV": -0.4}, "Te 5s": {"electrons_per_atom": 1.7, "centre_eV": -10.41, "lower_mark_eV": -11.1, "upper_mark_eV": -9.3}, "Te 5p": {"electrons_per_atom": 4.6, "centre_eV": -1.99, "lower_mark_eV": -3.4, "upper_mark_eV": -0.8}}, "states_at_the_fermi_level_per_eV_per_atom": 0.61, "mean_states_per_eV_per_atom_in_ranges_from_the_fermi_level": {"−1.5 to 0 eV": 1.06, "−0.3 to 0 eV": 0.48, "0 to 0.3 eV": 0.33, "0 to 1.5 eV": 0.44}, "shares_at_the_fermi_level_percent": {"Te 5p": 52, "Np 5f": 35, "Mn 3d": 5, "Np 6d": 4, "Te 5s": 1, "the rest": 3}, "states_at_the_fermi_level_per_eV_per_atom_of_its_element": {"Mn 3d": 0.36, "Np 6d": 0.14, "Np 5f": 1.16, "Te 5s": 0.009, "Te 5p": 0.57}}, "structure": {"cell": {"a": 7.54, "b": 12.972, "c": 9.029, "beta": 106.84}, "sites": [["Rb", "4g", 0, 0.1716, 0], ["Mn", "2c", 0, 0, 0.5], ["Np", "4h", 0, 0.3318, 0.5], ["Te", "4i", 0.2484, 0, 0.3075], ["Te", "8j", 0.2293, 0.1569, 0.6973]], "relaxed_in": "r²SCAN+rVV10", "starting_structure": "a calculated one from the Alexandria database"}, "ground_state": {"method": "r²SCAN+rVV10", "program": "our DFT code", "energy_above_hull_meV_per_atom": 117, "magnetic_order": "ferromagnetic", "kind_of_order_is_decided_in_this_method": false}, "notes_on_the_results": {"notes": ["Part of Np 6d lies far down, among the s bands, which pull its lower mark down to −10.4 eV, and can pull its centre too, which comes out at −3.19 eV, so neither is given as a value.", "Within 1.5 eV of the Fermi level the density of states, per eV and atom and averaged over about 0.1 eV, is highest (1.86) at +1.25 eV. It stays above half of that from +1.12 to +1.38 eV. Unaveraged, it is under 0.002, as in a gap or a very light band, from about +0.72 to +1.17 eV.", "The remaining notes are on the crystal's structure and ground state.", "The magnetic order is undecided, since the lowest states are too close to rank with confidence."]}, "run_times": {"this_property": ["Our DFT code, r²SCAN+rVV10 single point with density of states (11 atoms, 144 k-points, 968-point k-mesh for the density of states, spin-polarised): 7.0 min on 16 vCPUs (Intel Xeon)."]}}